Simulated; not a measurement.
{"formula": "BaSrCaMoO6", "space_group": "F-43m", "property": "dielectric response", "method": {"name": "r²SCAN perturbation theory, at 0 K", "program": "dft"}, "notes": ["The indices and the reflectance, at normal incidence, hold well below the gap and above the vibrations, and the polarisability is by Clausius and Mossotti's relation.", "Tensors have x along a and y in the plane of a and b, and a Born tensor is that of the atom at its site's listed position, with a row for each direction of the field.", "The listed frequencies are harmonic, at Γ and transverse, with each degenerate set given once, and a negative one is imaginary. Stability away from Γ wasn't calculated.", "The remaining notes are on the crystal's structure and ground state.", "The gap in r²SCAN is typically 20 to 30% too narrow, by our tests."], "values": {"static_permittivity": null, "electronic_permittivity": 4.37, "ionic_permittivity": null, "refractive_index": 2.09, "principal_refractive_indices": [2.09, 2.09, 2.09], "birefringence": 0.0, "reflectance_below_the_gap": 0.124, "electronic_polarisability_Å3_per_formula_unit": 18.2, "static_permittivity_tensor": null, "electronic_permittivity_tensor": [[4.37, 0, 0], [0, 4.37, 0], [0, 0, 4.37]], "born_charges_e": [{"site": "Ba", "mean": 2.74}, {"site": "Sr", "mean": 2.59}, {"site": "Ca", "mean": 3.25}, {"site": "Mo", "mean": 7.2}, {"site": "O", "mean": -2.63, "tensor": [[-4.28, 0, 0], [0, -1.81, 0.08], [0, 0.08, -1.81]]}], "infrared_active_frequencies_cm-1": [-19, 104, 247, 343, 402, 601], "permittivity_that_each_adds": null, "other_optical_frequencies_cm-1": [-153, 149, 577, 833], "highest_polar_longitudinal_frequency_cm-1": 760}, "structure": {"cell": {"a": 8.322}, "sites": [["Ba", "4a", 0, 0, 0], ["Sr", "4b", 0.5, 0.5, 0.5], ["Ca", "4c", 0.25, 0.25, 0.25], ["Mo", "4d", 0.75, 0.75, 0.75], ["O", "24g", 0.5201, 0.25, 0.25]], "relaxed_in": "r²SCAN", "starting_structure": "a calculated one from the Materials Project"}, "ground_state": {"method": "r²SCAN", "program": "dft", "energy_above_hull_meV_per_atom": 37, "magnetic_order": "none"}, "notes_on_the_results": {"notes": ["The static permittivity is too unsure to count as a result. A vibration at Γ is imaginary, at 153i cm⁻¹, so in r²SCAN the crystal would distort, unless zero-point motion or heat holds it. The ions' response holds only at a minimum. Moving the atoms along the vibration at 153i cm⁻¹ would lower the space group to I-4, R3 or Cm, or further, depending on how its components are combined. From the electrons and the real vibrations alone, the static permittivity would be 19.3. That leaves out a polar vibration that came out imaginary or at zero, so a real crystal's value may be far higher for a field along that vibration's dipole.", "The lowest optical vibration's kinetic energy is 100% O, and the highest one's 100% O."], "on_the_method": {"known_error": "In our tests against measurements, in r²SCAN, electronic permittivities under 5, in transition metals' compounds, were typically 10% off (4 crystals)."}}, "run_times": {"this_property": ["r²SCAN DFPT Γ-point phonons, permittivity and Born charges with their ground state (10 atoms, 5×5×5 k-mesh, further k-points of its own for the field's response): 41 s on 4 vCPUs (Intel Xeon 6975P-C)."]}}